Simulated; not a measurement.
{"material": "amorphous SiO₂/largely crystalline HfO₂ with an oxide layer of 75% Ge and 25% Gd", "family": "dipole layers between amorphous silica and largely crystalline hafnia", "design": {"dopant": "Gd", "codopant": "Ge", "share": 75}, "added_cations_1e14_per_cm2": {"Gd": 1.81, "Ge": 5.44}, "method": "Learned potentials made this structure. NEP89 quenched the two films, and PET-MAD relaxed them, and then, with every mass set to 25 u, melted the middle of the stack at 5000 K, held it at 3200 K for 4.5 ps, cooled it to 1400 K in 9 ps and then to 100 K, and relaxed it. r²SCAN in VASP at 420 eV (PAW, Γ point, dipole correction) then relaxed it for up to 12 steps, towards 0.12 eV/Å. Atoms tagged 0 stayed where the potentials put them, and those tagged 2 moved as one body. A threshold shift is the vacuum step of a blank, which is the same stack with a layer of HfO₂, less this stack's. The learned potential is poor for open 4f shells, so it melted Y in place of Gd, and only the DFT relaxation tells the two apart. There Gd is trivalent, with its 4f electrons held in the core, so their levels are left out of the gap. Our DFT code has no PAW file of Eu, Gd or Yb with 4f in the core, so VASP calculated these cells. The undoped ones are our DFT code's.", "check_against_measurements": "This method missed its check: for six elements, differences between mean shifts were 0.32 V off, where 0.25 was allowed and predicting no change gives 0.44. That supports a large change's direction, and not its size. The other quantities are unchecked. Measured with Gd alone, in other stacks: about −0.35 V from a cap of unknown dose, though +0.11 V without the gate's silicon overlayer (Caraveo-Frescas et al., Applied Physics Letters, 2012). No measured shift was compared for Ge.", "limits": "There is no silicon channel, gate metal or fixed charge, and the layer was put at the interface by hand. The potentials have no explicit long-range electrostatics. PET-MAD's energies favour large dipoles more than r²SCAN's do, so it probably exaggerates differences between layers. The slab's free faces can set its gap. The melt's height is fixed by an assumed volume for each oxide, which the added thickness mostly repeats.", "note": "This is one small glass. Its step scatters from glass to glass by 0.6 to 1.2 V, depending on the layer, so only the mean of many is a prediction. A state's shares are of its weight inside VASP's PAW spheres, and another division would give other shares.", "zero_of_the_shifts": "The blank only adds HfO₂ to HfO₂, which should shift nothing, yet its vacuum step lies 0.26 ± 0.05 V from that of the stack with no layer, for an unknown cause. So the zero of these shifts is unsure by about that much, and those from the blank were mostly more negative than the measured ones. This layer's mean shift is negative from the blank and positive from the stack with no layer, so the calculation doesn't show which way it moves a threshold.", "threshold_shift_of_all_cells_V": {"mean": -0.176, "standard_error": 0.08, "cells": 125, "mean_from_the_stack_with_no_layer": 0.092}, "r2SCAN": {"vacuum_step_hafnia_less_silica_eV": -1.445, "slab_gap_eV": 3.949, "highest_filled_state_shares": {"O": 0.94, "Si": 0.0, "Hf": 0.02, "Ge": 0.03, "Gd": 0.01}, "lowest_empty_state_shares": {"O": 0.39, "Si": 0.04, "Hf": 0.3, "Ge": 0.22, "Gd": 0.05}, "threshold_shift_V": -0.195, "largest_force_left_eV_per_angstrom": 0.115, "dopants": {"Gd": {"effective_coordination_number": 4.69, "oxygen_bond_angstrom": 2.256, "share_of_its_oxygens_on_Si": 0.55, "share_of_its_oxygens_on_Hf": 0.36}, "Ge": {"effective_coordination_number": 4.17, "oxygen_bond_angstrom": 1.773, "share_of_its_oxygens_on_Si": 0.38, "share_of_its_oxygens_on_Hf": 0.54}}, "Si_O_Si_bridges": 42, "oxygens_on_one_Si": 12, "O_O_bonds": 0}, "HSE06_on_that_structure": {"slab_gap_eV": 5.117}, "structure_from_the_learned_potentials": {"cell_angstrom": [10.5, 10.5, 29.0], "elements": "O O Si O Si O Si O O O O Si O Si O O Si O O O O O O Si O O O O Si O O O Si Si Si O O Si O O Si O Si O O Si Si O O Si O Si Si O Si Si O O O O O O O O O O O Si O O Si Si O O Hf Hf O O O Hf Hf O O O O Hf Hf O Hf O Hf Hf O O O O O O O Hf Hf O O O O O O O O O Hf Hf O O O Hf Hf O O Hf O Hf O O O O Hf O Hf Hf O Hf Hf O O O O O Hf O Hf O O O O Ge O O Ge O Ge O Ge O O O O O O Ge Ge O O O Gd O Gd", "tags": "00001100111011010101000000110000100001011011001110101111010001100100101011122122111212212221211121221111211112211212122221222111222112221212122111111111111111111111111", "positions_angstrom": [[2.664, 7.051, 7.406], [5.564, 3.476, 7.878], [6.219, 0.589, 6.907], [2.446, 10.055, 8.817], [5.104, 4.309, 11.672], [8.232, 10.236, 10.183], [6.163, 3.412, 6.377], [1.375, 8.033, 5.373], [6.704, 0.055, 12.97], [6.614, 6.81, 9.992], [9.8, 8.841, 11.703], [8.824, 4.387, 7.195], [4.796, 5.937, 11.74], [6.471, 3.355, 15.438], [7.292, 1.156, 8.02], [0.287, 6.397, 12.046], [5.41, 6.345, 5.884], [4.039, 7.253, 9.68], [6.736, 7.254, 5.574], [0.282, 10.403, 9.844], [0.376, 8.959, 7.625], [8.032, 5.595, 7.875], [9.531, 3.603, 8.435], [0.558, 3.048, 8.457], [3.46, 4.846, 8.456], [6.916, 9.828, 6.173], [9.948, 1.166, 11.803], [5.86, 0.475, 10.384], [0.179, 8.973, 6.026], [4.008, 6.889, 5.189], [3.392, 2.081, 8.478], [5.607, 4.732, 5.56], [0.635, 2.317, 11.492], [7.649, 8.38, 6.365], [3.836, 6.4, 8.333], [9.908, 4.815, 6.054], [5.872, 1.86, 5.91], [6.822, 0.406, 14.578], [5.21, 6.528, 7.482], [1.062, 7.941, 9.979], [9.638, 10.27, 10.941], [7.77, 8.082, 7.975], [5.24, 7.192, 10.785], [9.181, 6.868, 9.943], [9.162, 8.438, 5.727], [3.307, 0.58, 7.855], [7.877, 6.813, 8.968], [3.242, 1.888, 14.791], [10.335, 3.608, 12.128], [0.934, 4.253, 5.949], [4.245, 3.477, 12.799], [4.21, 3.451, 8.741], [7.279, 0.982, 9.682], [4.206, 0.467, 12.425], [1.078, 9.269, 9.028], [5.527, 10.247, 11.806], [0.987, 2.714, 5.327], [4.63, 3.576, 10.296], [1.383, 4.032, 7.478], [1.86, 5.415, 5.316], [4.829, 0.07, 7.603], [0.994, 2.785, 9.988], [7.809, 2.268, 10.431], [2.594, 0.757, 6.4], [7.766, 3.491, 6.395], [9.237, 4.88, 14.113], [0.278, 0.039, 5.52], [2.464, 6.873, 5.786], [5.341, 8.631, 11.568], [0.528, 1.597, 7.709], [10.313, 7.473, 10.936], [1.073, 1.298, 6.179], [4.819, 3.306, 20.049], [4.814, 1.304, 18.105], [8.787, 5.318, 19.722], [2.402, 8.678, 23.39], [0.932, 8.681, 21.996], [4.794, 10.456, 20.162], [8.903, 8.689, 21.789], [2.404, 1.676, 23.389], [8.558, 8.782, 19.646], [10.065, 10.351, 20.24], [7.501, 10.434, 20.296], [1.256, 10.429, 23.81], [10.342, 1.805, 18.115], [2.403, 5.174, 23.387], [10.32, 3.427, 22.274], [2.281, 0.078, 19.621], [7.657, 5.18, 23.374], [3.701, 6.927, 23.76], [5.066, 6.928, 22.284], [3.401, 1.711, 19.655], [3.7, 10.427, 23.765], [7.186, 1.6, 18.54], [0.211, 10.206, 16.03], [1.215, 6.89, 16.083], [8.903, 1.678, 21.792], [6.091, 4.625, 14.549], [0.935, 5.177, 21.991], [5.064, 10.428, 22.287], [3.504, 5.171, 19.682], [7.11, 2.109, 14.498], [8.989, 10.103, 18.118], [2.158, 6.712, 19.593], [3.649, 8.682, 21.804], [5.166, 2.813, 16.268], [10.009, 7.105, 19.951], [2.313, 2.142, 17.915], [1.306, 8.767, 18.325], [6.178, 8.679, 21.991], [5.067, 3.427, 22.284], [0.866, 3.487, 18.519], [9.98, 3.429, 20.107], [6.181, 1.676, 21.997], [9.961, 5.159, 18.01], [10.322, 6.928, 22.273], [3.012, 8.64, 19.66], [8.954, 6.932, 23.742], [6.51, 10.426, 23.809], [7.656, 8.68, 23.376], [8.906, 5.18, 21.789], [5.721, 7.186, 18.392], [1.256, 3.428, 23.811], [8.952, 10.431, 23.752], [3.652, 1.675, 21.803], [4.096, 8.283, 18.119], [1.311, 0.228, 17.629], [2.107, 4.987, 17.628], [7.658, 1.677, 23.38], [10.318, 10.431, 22.277], [3.701, 3.424, 23.76], [2.497, 5.575, 15.663], [8.98, 1.411, 19.616], [6.181, 5.18, 21.99], [6.511, 3.432, 23.805], [1.259, 6.926, 23.805], [4.717, 6.87, 20.208], [8.951, 3.43, 23.745], [0.747, 6.887, 18.061], [3.652, 5.174, 21.804], [5.995, 3.332, 18.28], [0.934, 1.679, 21.995], [6.512, 6.93, 23.804], [6.636, 9.069, 18.394], [7.384, 4.054, 19.419], [6.177, 0.16, 19.034], [6.446, 6.542, 16.635], [8.033, 10.109, 15.266], [4.173, 1.167, 16.176], [7.416, 3.869, 16.644], [0.155, 5.054, 13.156], [6.66, 4.2, 11.929], [3.484, 1.931, 13.08], [7.223, 7.074, 14.282], [2.978, 10.497, 16.624], [4.884, 5.149, 18.213], [9.291, 7.793, 16.926], [1.927, 1.922, 12.303], [4.105, 6.531, 15.054], [9.198, 9.529, 16.47], [5.817, 6.371, 14.944], [5.481, 0.211, 15.428], [2.235, 3.54, 19.995], [7.52, 6.917, 19.445], [8.13, 2.91, 12.398], [1.596, 4.82, 14.086], [8.49, 5.996, 15.852]]}, "structure_after_r2SCAN": {"cell_angstrom": [10.5, 10.5, 29.0], "elements": "O O Si O Si O Si O O O O Si O Si O O Si O O O O O O Si O O O O Si O O O Si Si Si O O Si O O Si O Si O O Si Si O O Si O Si Si O Si Si O O O O O O O O O O O Si O O Si Si O O Hf Hf O O O Hf Hf O O O O Hf Hf O Hf O Hf Hf O O O O O O O Hf Hf O O O O O O O O O Hf Hf O O O Hf Hf O O Hf O Hf O O O O Hf O Hf Hf O Hf Hf O O O O O Hf O Hf O O O O Ge O O Ge O Ge O Ge O O O O O O Ge Ge O O O Gd O Gd", "tags": "00001100111011010101000000110000100001011011001110101111010001100100101011122122111212212221211121221111211112211212122221222111222112221212122111111111111111111111111", "positions_angstrom": [[2.664, 7.051, 7.406], [5.564, 3.476, 7.878], [6.219, 0.589, 6.907], [2.446, 10.055, 8.817], [5.124, 4.324, 11.639], [8.189, 10.23, 10.201], [6.163, 3.412, 6.377], [1.375, 8.033, 5.373], [6.609, 0.181, 12.835], [6.599, 6.799, 9.972], [9.788, 8.841, 11.699], [8.824, 4.387, 7.195], [4.784, 5.946, 11.741], [6.312, 3.49, 15.24], [7.292, 1.156, 8.02], [0.316, 6.402, 12.021], [5.41, 6.345, 5.884], [4.026, 7.25, 9.678], [6.736, 7.254, 5.574], [0.24, 10.402, 9.819], [0.376, 8.959, 7.625], [8.032, 5.595, 7.875], [9.531, 3.603, 8.435], [0.558, 3.048, 8.457], [3.46, 4.846, 8.456], [6.916, 9.828, 6.173], [9.927, 1.17, 11.772], [5.809, 0.487, 10.283], [0.179, 8.973, 6.026], [4.008, 6.889, 5.189], [3.392, 2.081, 8.478], [5.607, 4.732, 5.56], [0.609, 2.309, 11.448], [7.649, 8.38, 6.365], [3.836, 6.4, 8.333], [9.908, 4.815, 6.054], [5.872, 1.86, 5.91], [6.676, 0.519, 14.435], [5.21, 6.528, 7.482], [1.059, 7.955, 9.978], [9.61, 10.264, 10.933], [7.77, 8.082, 7.975], [5.236, 7.193, 10.771], [9.176, 6.865, 9.944], [9.162, 8.438, 5.727], [3.307, 0.58, 7.855], [7.874, 6.81, 8.966], [3.061, 1.898, 14.637], [10.36, 3.613, 12.101], [0.934, 4.253, 5.949], [4.343, 3.426, 12.785], [4.21, 3.451, 8.741], [7.263, 0.983, 9.664], [4.113, 0.431, 12.302], [1.072, 9.278, 9.026], [5.463, 10.265, 11.697], [0.987, 2.714, 5.327], [4.59, 3.574, 10.3], [1.383, 4.032, 7.478], [1.86, 5.415, 5.316], [4.829, 0.07, 7.603], [1.001, 2.799, 9.969], [7.795, 2.268, 10.404], [2.594, 0.757, 6.4], [7.766, 3.491, 6.395], [9.166, 4.896, 13.991], [0.278, 0.039, 5.52], [2.464, 6.873, 5.786], [5.324, 8.645, 11.52], [0.528, 1.597, 7.709], [10.31, 7.481, 10.928], [1.073, 1.298, 6.179], [4.522, 3.476, 19.753], [4.567, 1.475, 17.854], [8.525, 5.465, 19.436], [2.102, 8.818, 23.085], [0.631, 8.821, 21.692], [4.516, 10.593, 19.874], [8.602, 8.829, 21.484], [2.104, 1.816, 23.085], [8.281, 8.914, 19.373], [9.796, 10.483, 19.95], [7.244, 10.558, 20.028], [0.956, 10.569, 23.506], [10.12, 1.924, 17.86], [2.103, 5.314, 23.083], [10.02, 3.567, 21.97], [2.025, 0.241, 19.352], [7.356, 5.319, 23.069], [3.401, 7.066, 23.455], [4.766, 7.068, 21.979], [3.118, 1.875, 19.388], [3.4, 10.567, 23.46], [6.916, 1.778, 18.328], [0.035, 10.311, 15.792], [1.094, 7.036, 15.893], [8.603, 1.818, 21.487], [6.088, 4.79, 14.342], [0.634, 5.316, 21.686], [4.764, 10.568, 21.982], [3.207, 5.325, 19.381], [6.982, 2.21, 14.382], [8.691, 10.247, 17.853], [1.892, 6.895, 19.38], [3.348, 8.822, 21.499], [4.973, 2.978, 16.015], [9.734, 7.236, 19.691], [2.074, 2.305, 17.64], [1.06, 8.922, 18.086], [5.878, 8.819, 21.686], [4.767, 3.567, 21.979], [0.601, 3.622, 18.263], [9.686, 3.564, 19.808], [5.88, 1.816, 21.693], [9.725, 5.298, 17.743], [10.021, 7.068, 21.968], [2.762, 8.793, 19.372], [8.653, 7.071, 23.437], [6.21, 10.566, 23.504], [7.355, 8.819, 23.071], [8.606, 5.32, 21.484], [5.471, 7.318, 18.104], [0.956, 3.568, 23.506], [8.651, 10.571, 23.448], [3.352, 1.815, 21.499], [3.819, 8.355, 17.827], [1.107, 0.372, 17.379], [1.883, 5.15, 17.492], [7.358, 1.817, 23.075], [10.018, 10.571, 21.972], [3.4, 3.564, 23.455], [2.433, 5.759, 15.58], [8.727, 1.533, 19.325], [5.88, 5.319, 21.685], [6.211, 3.572, 23.5], [0.958, 7.065, 23.5], [4.461, 6.983, 19.907], [8.651, 3.57, 23.44], [0.508, 7.05, 17.83], [3.352, 5.314, 21.499], [5.729, 3.504, 18.028], [0.634, 1.819, 21.69], [6.212, 7.07, 23.499], [6.347, 9.201, 18.134], [7.065, 4.281, 19.164], [5.927, 0.302, 18.779], [6.246, 6.713, 16.366], [7.882, 10.182, 15.056], [3.993, 1.255, 16.014], [7.228, 3.993, 16.479], [0.145, 5.062, 13.121], [6.694, 4.266, 11.783], [3.46, 1.922, 12.961], [7.114, 7.242, 14.01], [2.798, 10.574, 16.475], [4.579, 5.298, 17.875], [9.136, 7.9, 16.758], [1.918, 1.909, 12.199], [3.973, 6.648, 14.757], [9.034, 9.625, 16.251], [5.691, 6.543, 14.642], [5.339, 0.329, 15.287], [1.942, 3.67, 19.74], [7.269, 7.065, 19.149], [8.132, 2.96, 12.374], [1.55, 4.83, 14.107], [8.308, 6.056, 15.663]]}, "run_times": ["melt and quench of 2 cells with the learned potential PET-MAD, 64 runs (167 atoms): 2,115 to 6,260 s each on 4 vCPUs (AMD EPYC, Intel Xeon).", "r²SCAN relaxation in VASP, 127 runs (167 atoms): 898 to 16,058 s each on 16 vCPUs (AMD EPYC, Intel Xeon).", "HSE06 single point in VASP, 4 runs (167 atoms): 1,691 to 2,529 s each on 16 vCPUs (AMD EPYC).", "r²SCAN relaxation in VASP, with no result as it passed its time limit: 24,004 s on 16 vCPUs (AMD EPYC)."]}